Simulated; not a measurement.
{"material": "amorphous GaYO₃ on SiGe", "family": "amorphous insulators on silicon, germanium and other cubic channels", "design": {"channel": "SiGe", "host": "Ga", "guest": "Y", "share": 0.5, "nitrogen": 0}, "what": "one periodic stack of amorphous GaYO₃ and SiGe(001), with two interfaces", "formula": "Ga25Y25Ge44O91Si44", "method": "A stack is periodic, with two abrupt interfaces on SiGe(001), and has no native oxide, interlayer, hydrogen or fixed charge. The insulator has just enough extra anions to take the electrons of the faces' cut bonds. The channel is an unstrained, ordered cell of eight atoms, and not a random alloy. The insulator was melted and quenched between the faces by the learned potential PET-MAD, with every mass set to 25 u, under restraints that keep the channel whole, its back bonds free of anions, the anions apart and the film unpolarised. Then r²SCAN relaxed it for up to about eight steps at one k-point, with the channel's inner planes held, and lined up the two sides by the potentials at their atoms. The insulator's edges are medians over 6 cells of the glass alone, which PET-MAD quenched and r²SCAN relaxed. They are from PBE0 with 1/ε∞ of exact exchange, in one snapshot of PET-MAD's zero-point and 300 K vibrations. The channel's edges are HSE06's at r²SCAN's lattice, with the valence edge raised as spin–orbit coupling raises r²SCAN's. The code is our DFT code, but for the channel's lattice and spin–orbit shift and the glass's ε∞, which are VASP's.", "check_against_measurements": {"summary": "This method failed its check, against internal photoemission from one group on 12 channels and photoemission from seven groups on silicon. Between channels, a change in the insulator's conduction edge over the channel's valence edge was 0.68 eV off (root mean square), where 0.5 was allowed and predicting no change gives 0.70. A change of insulator was 0.69 eV off for electrons, against 0.64, and 0.87 for holes, against 0.92. Without silica, both were about twice as far off as predicting no change. Against internal photoemission, the conduction edges of insulators other than silica lay 0.5 eV too low on silicon, on average, and 0.5 eV too high on germanium. Barriers for holes were 0.7 eV too high on average, and Al₂O₃'s and HfO₂'s on silicon 0.9 to 2.3 eV too high. Nine of the alloy channels weren't compared, SiGe among them. The channel's gap, which the barrier for electrons subtracts, is unchecked, as are the density, the permittivity and the bonds.", "properties": {}}, "caveats": ["The potential feels no long-range field, and it sets where the ions near the interface end up, and so the interface's dipole. Melting eight pairs again in r²SCAN moved their mean barriers by up to 0.7 eV, and the standard errors leave that out.", "A stack has a gap if r²SCAN gives it over 0.3 eV at its one k-point. The others are averaged in, and the mean is unsound if they are the majority.", "By our own rule, a cell is partly crystallised if its cations' strongest Bragg peak is over half a perfect crystal's. Glassy ones have 0.15 to 0.4 of it, and some lie between.", "The hybrid's gaps of these glasses can miss those of real films by about 2 eV either way. Silica's is 9.9 eV against a measured 8.9 (Afanas'ev and Stesmans, 2000)."], "this_stack": {"electron_barrier_ev": 1.731, "hole_barrier_ev": 2.813, "r2scan_gap_at_one_k_point_ev": 1.089}, "mean_of_all_stacks": {"electron_barrier_ev": 0.997, "hole_barrier_ev": 3.546, "percent_with_a_gap": 90.0}, "partly_crystallised": false, "strongest_bragg_peak_of_the_cations": 0.171, "mean_atom_of_the_channel_faces": {"bonds_to_insulator_anions": 2.0, "bonds_to_insulator_cations": 0.0, "bonds_along_the_face": 0.0, "share_with_under_four_bonds": 0.0}, "largest_force_left_ev_angstrom": 0.063, "quench_ps": 14.7, "structure_from_learned_potential": {"lattice_angstrom": [[11.106, 0.0, 0.0], [0.0, 11.106, 0.0], [0.0, 0.0, 31.888]], "sites_fractional": [["Si", 0.9873, 0.9693, 0.4296], ["Ge", 0.2586, 0.2669, 0.4342], ["Si", 0.0033, 0.4744, 0.4353], ["Ge", 0.2652, 0.772, 0.441], ["Si", 0.4783, 0.9829, 0.4373], ["Ge", 0.7755, 0.2772, 0.4428], ["Si", 0.4785, 0.4693, 0.4416], ["Ge", 0.7693, 0.7722, 0.4333], ["Si", 0.1255, 0.3754, 0.3875], ["Ge", 0.3775, 0.1211, 0.393], ["Si", 0.1256, 0.8651, 0.3893], ["Ge", 0.3833, 0.6223, 0.3982], ["Si", 0.6232, 0.3766, 0.3968], ["Ge", 0.8747, 0.1241, 0.3943], ["Si", 0.6201, 0.8814, 0.3928], ["Ge", 0.8826, 0.6159, 0.3951], ["Si", 0.0015, 0.2456, 0.3484], ["Ge", 0.2466, 0.0013, 0.3485], ["Si", 0.0006, 0.7416, 0.3485], ["Ge", 0.2529, 0.5071, 0.3492], ["Si", 0.5051, 0.2484, 0.3507], ["Ge", 0.745, 0.0036, 0.3489], ["Si", 0.5034, 0.7479, 0.3507], ["Ge", 0.7457, 0.5008, 0.3505], ["Si", 0.1223, 0.125, 0.3047], ["Ge", 0.3778, 0.375, 0.3047], ["Si", 0.1223, 0.625, 0.3047], ["Ge", 0.3778, 0.875, 0.3047], ["Si", 0.6223, 0.125, 0.3047], ["Ge", 0.8778, 0.375, 0.3047], ["Si", 0.6223, 0.625, 0.3047], ["Ge", 0.8778, 0.875, 0.3047], ["Si", 0.0027, 0.0, 0.2612], ["Ge", 0.2472, 0.25, 0.2612], ["Si", 0.0027, 0.5, 0.2612], ["Ge", 0.2472, 0.75, 0.2612], ["Si", 0.5027, 0.0, 0.2612], ["Ge", 0.7472, 0.25, 0.2612], ["Si", 0.5027, 0.5, 0.2612], ["Ge", 0.7472, 0.75, 0.2612], ["Si", 0.1223, 0.375, 0.2177], ["Ge", 0.3778, 0.125, 0.2177], ["Si", 0.1223, 0.875, 0.2177], ["Ge", 0.3778, 0.625, 0.2177], ["Si", 0.6223, 0.375, 0.2177], ["Ge", 0.8778, 0.125, 0.2177], ["Si", 0.6223, 0.875, 0.2177], ["Ge", 0.8778, 0.625, 0.2177], ["Si", 0.0027, 0.25, 0.1741], ["Ge", 0.2472, 0.0, 0.1741], ["Si", 0.0027, 0.75, 0.1741], ["Ge", 0.2472, 0.5, 0.1741], ["Si", 0.5027, 0.25, 0.1741], ["Ge", 0.7472, 0.0, 0.1741], ["Si", 0.5027, 0.75, 0.1741], ["Ge", 0.7472, 0.5, 0.1741], ["Si", 0.1223, 0.125, 0.1306], ["Ge", 0.3778, 0.375, 0.1306], ["Si", 0.1223, 0.625, 0.1306], ["Ge", 0.3778, 0.875, 0.1306], ["Si", 0.6223, 0.125, 0.1306], ["Ge", 0.8778, 0.375, 0.1306], ["Si", 0.6223, 0.625, 0.1306], ["Ge", 0.8778, 0.875, 0.1306], ["Si", 0.9951, 0.0083, 0.0884], ["Ge", 0.2545, 0.2462, 0.0854], ["Si", 0.0037, 0.5044, 0.0854], ["Ge", 0.2452, 0.7509, 0.0855], ["Si", 0.5034, 0.0003, 0.0843], ["Ge", 0.7427, 0.2515, 0.0856], ["Si", 0.4969, 0.5059, 0.0888], ["Ge", 0.7468, 0.7501, 0.0877], ["Si", 0.1304, 0.3783, 0.0439], ["Ge", 0.3888, 0.1273, 0.0371], ["Si", 0.1129, 0.8842, 0.0467], ["Ge", 0.3881, 0.6344, 0.042], ["Si", 0.6082, 0.3788, 0.046], ["Ge", 0.8784, 0.1326, 0.0412], ["Si", 0.619, 0.8644, 0.042], ["Ge", 0.8825, 0.6388, 0.0429], ["Si", 0.0301, 0.2399, 0.0014], ["Ge", 0.2253, 0.0154, 0.0007], ["Si", 0.9873, 0.783, 0.999], ["Ge", 0.2801, 0.487, 0.0003], ["Si", 0.4954, 0.2752, 0.9926], ["Ge", 0.7584, 0.9803, 0.0009], ["Si", 0.5226, 0.7312, 0.992], ["Ge", 0.7275, 0.5212, 0.0092], ["Y", 0.6439, 0.3777, 0.7467], ["Y", 0.2348, 0.744, 0.9276], ["O", 0.7775, 0.4396, 0.967], ["O", 0.1078, 0.4765, 0.7063], ["Ga", 0.0501, 0.7921, 0.8464], ["Y", 0.4779, 0.4658, 0.5635], ["O", 0.7531, 0.2326, 0.7822], ["O", 0.6417, 0.3426, 0.5753], ["O", 0.167, 0.9188, 0.5586], ["Y", 0.9866, 0.8173, 0.659], ["O", 0.7519, 0.2798, 0.8866], ["O", 0.5312, 0.5148, 0.487], ["O", 0.2548, 0.2497, 0.6865], ["O", 0.8538, 0.4371, 0.7451], ["O", 0.6887, 0.5765, 0.7123], ["O", 0.0164, 0.0058, 0.6286], ["Y", 0.54, 0.271, 0.841], ["Ga", 0.1595, 0.7385, 0.7238], ["Y", 0.3521, 0.2155, 0.6261], ["O", 0.0598, 0.019, 0.4698], ["O", 0.1212, 0.4943, 0.5982], ["O", 0.4134, 0.1855, 0.5521], ["O", 0.6322, 0.6549, 0.8855], ["Y", 0.329, 0.4065, 0.9053], ["Ga", 0.6691, 0.2608, 0.6259], ["O", 0.3784, 0.884, 0.4513], ["Ga", 0.5302, 0.6298, 0.7081], ["Y", 0.7041, 0.4653, 0.9083], ["O", 0.909, 0.7424, 0.8244], ["O", 0.5378, 0.1742, 0.6459], ["O", 0.5753, 0.2367, 0.9528], ["O", 0.6113, 0.64, 0.5627], ["O", 0.6209, 0.4358, 0.8138], ["Y", 0.363, 0.1769, 0.7397], ["Y", 0.9845, 0.1884, 0.5021], ["O", 0.6226, 0.6265, 0.9822], ["O", 0.5101, 0.443, 0.8864], ["O", 0.7975, 0.8514, 0.5874], ["O", 0.0021, 0.6953, 0.5477], ["O", 0.7888, 0.1447, 0.6136], ["O", 0.3021, 0.8764, 0.8747], ["Y", 0.2712, 0.5744, 0.6367], ["Ga", 0.7946, 0.0194, 0.5751], ["Y", 0.1575, 0.569, 0.5336], ["Y", 0.3319, 0.8061, 0.8039], ["O", 0.3537, 0.2654, 0.8608], ["O", 0.0808, 0.5321, 0.4715], ["O", 0.2391, 0.8812, 0.7351], ["O", 0.179, 0.1958, 0.5793], ["Ga", 0.2718, 0.2604, 0.5345], ["O", 0.8943, 0.8693, 0.4521], ["O", 0.9221, 0.3566, 0.4499], ["Ga", 0.0053, 0.3808, 0.6003], ["Y", 0.9763, 0.2581, 0.898], ["O", 0.0092, 0.5218, 0.8014], ["O", 0.9973, 0.72, 0.7273], ["Y", 0.5705, 0.8771, 0.8921], ["Y", 0.9046, 0.1305, 0.6689], ["O", 0.3895, 0.4178, 0.6196], ["O", 0.1228, 0.134, 0.9869], ["O", 0.2245, 0.1194, 0.7812], ["Y", 0.5909, 0.835, 0.5871], ["O", 0.0758, 0.7245, 0.9661], ["O", 0.7237, 0.3282, 0.6751], ["O", 0.4053, 0.6101, 0.8227], ["O", 0.7331, 0.0581, 0.7015], ["O", 0.2382, 0.9463, 0.9506], ["Ga", 0.1075, 0.3134, 0.6966], ["Ga", 0.5591, 0.5685, 0.8406], ["O", 0.4343, 0.8986, 0.5473], ["O", 0.9541, 0.317, 0.5503], ["O", 0.1214, 0.4004, 0.8778], ["O", 0.8703, 0.5513, 0.8787], ["Ga", 0.1253, 0.5048, 0.7626], ["O", 0.7019, 0.743, 0.4822], ["O", 0.9538, 0.9609, 0.7069], ["Ga", 0.1578, 0.0346, 0.6007], ["O", 0.3811, 0.3623, 0.9759], ["O", 0.1786, 0.745, 0.6651], ["O", 0.4803, 0.75, 0.7474], ["O", 0.618, 0.0805, 0.8707], ["O", 0.4624, 0.7858, 0.9499], ["O", 0.2157, 0.7558, 0.4952], ["O", 0.8876, 0.8805, 0.9751], ["Ga", 0.6598, 0.6052, 0.5075], ["O", 0.7713, 0.8463, 0.8887], ["O", 0.428, 0.6743, 0.6654], ["Y", 0.8395, 0.6451, 0.579], ["Ga", 0.7851, 0.6957, 0.8602], ["Y", 0.8018, 0.1142, 0.8326], ["Ga", 0.6903, 0.1478, 0.9193], ["Ga", 0.4968, 0.0537, 0.5325], ["O", 0.9699, 0.2465, 0.8243], ["O", 0.1403, 0.8683, 0.8086], ["O", 0.3768, 0.3686, 0.4505], ["O", 0.9174, 0.0368, 0.5379], ["O", 0.9831, 0.3081, 0.9613], ["O", 0.6854, 0.6641, 0.8088], ["O", 0.4534, 0.0251, 0.7136], ["O", 0.5293, 0.058, 0.476], ["Y", 0.3654, 0.8741, 0.6775], ["Ga", 0.6066, 0.7922, 0.7819], ["O", 0.2485, 0.4008, 0.7819], ["O", 0.3021, 0.4216, 0.5348], ["O", 0.6816, 0.0061, 0.9527], ["O", 0.8913, 0.0035, 0.7882], ["O", 0.7757, 0.2453, 0.4974], ["Y", 0.8507, 0.6415, 0.7656], ["Ga", 0.7889, 0.3676, 0.5468], ["O", 0.7383, 0.8197, 0.7488], ["O", 0.6351, 0.0136, 0.5596], ["O", 0.0071, 0.2187, 0.7321], ["O", 0.5225, 0.8611, 0.8255], ["Ga", 0.0309, 0.5329, 0.8597], ["Ga", 0.9055, 0.2984, 0.7724], ["Y", 0.0823, 0.9995, 0.7621], ["O", 0.1333, 0.1361, 0.8832], ["O", 0.8664, 0.086, 0.9038], ["Ga", 0.5835, 0.0395, 0.6778], ["O", 0.267, 0.5543, 0.9496], ["O", 0.1313, 0.6632, 0.8714], ["O", 0.7906, 0.5145, 0.5198], ["O", 0.2368, 0.6367, 0.7618], ["Ga", 0.8924, 0.9267, 0.9157], ["O", 0.8489, 0.4531, 0.6032], ["O", 0.4678, 0.4882, 0.7336], ["Ga", 0.3654, 0.5214, 0.7755], ["Y", 0.1847, 0.2539, 0.8276], ["Y", 0.0101, 0.8707, 0.5202], ["O", 0.1887, 0.2337, 0.4843], ["Ga", 0.2939, 0.8171, 0.5462], ["O", 0.5516, 0.9012, 0.6481], ["Ga", 0.8127, 0.9603, 0.7395], ["Y", 0.8441, 0.4851, 0.6739], ["O", 0.0445, 0.8907, 0.8947], ["O", 0.9962, 0.308, 0.6524], ["Ga", 0.192, 0.9903, 0.8949], ["O", 0.2918, 0.0178, 0.6343], ["O", 0.8804, 0.6637, 0.6451], ["O", 0.5024, 0.2534, 0.7748], ["O", 0.3034, 0.6685, 0.5735]]}, "structure_after_r2scan": {"lattice_angstrom": [[11.106, 0.0, 0.0], [0.0, 11.106, 0.0], [0.0, 0.0, 31.888]], "sites_fractional": [["Si", 0.9849, 0.9678, 0.4295], ["Ge", 0.2567, 0.2675, 0.4329], ["Si", 0.0008, 0.4749, 0.4342], ["Ge", 0.2629, 0.7738, 0.4392], ["Si", 0.4761, 0.9826, 0.4362], ["Ge", 0.7737, 0.2774, 0.4411], ["Si", 0.4769, 0.468, 0.4396], ["Ge", 0.7661, 0.7711, 0.4328], ["Si", 0.1242, 0.376, 0.3871], ["Ge", 0.3748, 0.1215, 0.3926], ["Si", 0.1229, 0.8662, 0.3888], ["Ge", 0.3803, 0.623, 0.398], ["Si", 0.6225, 0.3758, 0.3956], ["Ge", 0.874, 0.1241, 0.3944], ["Si", 0.6195, 0.8805, 0.3928], ["Ge", 0.88, 0.6171, 0.3951], ["Si", 0.0008, 0.2458, 0.3481], ["Ge", 0.2458, 0.0001, 0.3478], ["Si", 0.9995, 0.7414, 0.3481], ["Ge", 0.2525, 0.5061, 0.3485], ["Si", 0.5034, 0.2477, 0.35], ["Ge", 0.7449, 0.0022, 0.3486], ["Si", 0.5024, 0.7477, 0.3503], ["Ge", 0.746, 0.5002, 0.3497], ["Si", 0.1223, 0.125, 0.3047], ["Ge", 0.3778, 0.375, 0.3047], ["Si", 0.1223, 0.625, 0.3047], ["Ge", 0.3778, 0.875, 0.3047], ["Si", 0.6223, 0.125, 0.3047], ["Ge", 0.8778, 0.375, 0.3047], ["Si", 0.6223, 0.625, 0.3047], ["Ge", 0.8778, 0.875, 0.3047], ["Si", 0.0027, 0.0, 0.2612], ["Ge", 0.2472, 0.25, 0.2612], ["Si", 0.0027, 0.5, 0.2612], ["Ge", 0.2472, 0.75, 0.2612], ["Si", 0.5027, 0.0, 0.2612], ["Ge", 0.7472, 0.25, 0.2612], ["Si", 0.5027, 0.5, 0.2612], ["Ge", 0.7472, 0.75, 0.2612], ["Si", 0.1223, 0.375, 0.2177], ["Ge", 0.3778, 0.125, 0.2177], ["Si", 0.1223, 0.875, 0.2177], ["Ge", 0.3778, 0.625, 0.2177], ["Si", 0.6223, 0.375, 0.2177], ["Ge", 0.8778, 0.125, 0.2177], ["Si", 0.6223, 0.875, 0.2177], ["Ge", 0.8778, 0.625, 0.2177], ["Si", 0.0027, 0.25, 0.1741], ["Ge", 0.2472, 0.0, 0.1741], ["Si", 0.0027, 0.75, 0.1741], ["Ge", 0.2472, 0.5, 0.1741], ["Si", 0.5027, 0.25, 0.1741], ["Ge", 0.7472, 0.0, 0.1741], ["Si", 0.5027, 0.75, 0.1741], ["Ge", 0.7472, 0.5, 0.1741], ["Si", 0.1223, 0.125, 0.1306], ["Ge", 0.3778, 0.375, 0.1306], ["Si", 0.1223, 0.625, 0.1306], ["Ge", 0.3778, 0.875, 0.1306], ["Si", 0.6223, 0.125, 0.1306], ["Ge", 0.8778, 0.375, 0.1306], ["Si", 0.6223, 0.625, 0.1306], ["Ge", 0.8778, 0.875, 0.1306], ["Si", 0.9955, 0.0077, 0.0883], ["Ge", 0.2547, 0.2465, 0.0852], ["Si", 0.0044, 0.5037, 0.0855], ["Ge", 0.2453, 0.7505, 0.0858], ["Si", 0.5038, 0.0001, 0.0843], ["Ge", 0.7434, 0.2511, 0.086], ["Si", 0.4969, 0.5053, 0.0885], ["Ge", 0.7478, 0.7492, 0.0877], ["Si", 0.13, 0.3777, 0.0431], ["Ge", 0.388, 0.1257, 0.0365], ["Si", 0.1137, 0.8827, 0.0467], ["Ge", 0.3868, 0.6348, 0.0412], ["Si", 0.6098, 0.378, 0.0458], ["Ge", 0.879, 0.1334, 0.0409], ["Si", 0.6209, 0.8652, 0.0419], ["Ge", 0.8826, 0.6364, 0.0423], ["Si", 0.0304, 0.2382, 0.001], ["Ge", 0.224, 0.0133, 0.0008], ["Si", 0.9883, 0.7822, 0.9993], ["Ge", 0.2802, 0.4856, 0.9995], ["Si", 0.4948, 0.2752, 0.9933], ["Ge", 0.762, 0.9805, 0.0015], ["Si", 0.5256, 0.7317, 0.9923], ["Ge", 0.7277, 0.5196, 0.0087], ["Y", 0.6438, 0.3763, 0.7445], ["Y", 0.2311, 0.7402, 0.9268], ["O", 0.7777, 0.4402, 0.9659], ["O", 0.0943, 0.4705, 0.706], ["Ga", 0.0495, 0.7905, 0.8455], ["Y", 0.4785, 0.4544, 0.5603], ["O", 0.7486, 0.2298, 0.7838], ["O", 0.6436, 0.3381, 0.574], ["O", 0.1628, 0.9181, 0.5563], ["Y", 0.9883, 0.811, 0.6578], ["O", 0.7528, 0.2782, 0.8869], ["O", 0.5298, 0.5115, 0.4853], ["O", 0.2533, 0.2499, 0.6849], ["O", 0.8512, 0.4313, 0.745], ["O", 0.6903, 0.5743, 0.7117], ["O", 0.0148, 0.9979, 0.6263], ["Y", 0.5438, 0.2703, 0.8382], ["Ga", 0.1599, 0.7345, 0.7225], ["Y", 0.3509, 0.214, 0.6247], ["O", 0.0572, 0.0145, 0.4702], ["O", 0.1213, 0.4918, 0.5972], ["O", 0.4125, 0.1895, 0.5507], ["O", 0.6309, 0.6547, 0.884], ["Y", 0.333, 0.4034, 0.9043], ["Ga", 0.6691, 0.2589, 0.6251], ["O", 0.376, 0.8842, 0.4507], ["Ga", 0.5317, 0.6288, 0.7062], ["Y", 0.7055, 0.4651, 0.9073], ["O", 0.908, 0.7431, 0.8232], ["O", 0.5363, 0.1743, 0.6453], ["O", 0.5712, 0.2362, 0.9525], ["O", 0.6056, 0.6353, 0.5613], ["O", 0.6206, 0.4363, 0.8117], ["Y", 0.3622, 0.1765, 0.7378], ["Y", 0.9802, 0.1865, 0.4994], ["O", 0.6241, 0.6263, 0.9822], ["O", 0.5124, 0.4419, 0.885], ["O", 0.792, 0.8472, 0.5828], ["O", 0.9991, 0.6933, 0.5477], ["O", 0.7858, 0.1399, 0.6129], ["O", 0.3026, 0.8714, 0.8745], ["Y", 0.2758, 0.5754, 0.6328], ["Ga", 0.7883, 0.0172, 0.5733], ["Y", 0.1546, 0.5682, 0.5325], ["Y", 0.3304, 0.8033, 0.8028], ["O", 0.357, 0.2665, 0.8584], ["O", 0.0778, 0.5299, 0.4711], ["O", 0.2383, 0.8775, 0.7342], ["O", 0.1787, 0.1927, 0.5786], ["Ga", 0.2673, 0.2591, 0.5333], ["O", 0.8913, 0.8677, 0.4512], ["O", 0.9187, 0.3578, 0.4485], ["Ga", 0.0063, 0.3768, 0.5986], ["Y", 0.9789, 0.254, 0.8969], ["O", 0.0082, 0.5224, 0.8005], ["O", 0.9972, 0.7159, 0.726], ["Y", 0.568, 0.8735, 0.8907], ["Y", 0.9058, 0.1235, 0.6666], ["O", 0.3904, 0.415, 0.6171], ["O", 0.1238, 0.1328, 0.9864], ["O", 0.2239, 0.1179, 0.7791], ["Y", 0.5852, 0.8312, 0.585], ["O", 0.0728, 0.7219, 0.9654], ["O", 0.7227, 0.3296, 0.6738], ["O", 0.405, 0.6078, 0.8205], ["O", 0.7336, 0.0565, 0.6999], ["O", 0.2379, 0.9431, 0.9507], ["Ga", 0.1041, 0.3087, 0.6954], ["Ga", 0.5588, 0.5676, 0.8391], ["O", 0.4295, 0.8998, 0.5461], ["O", 0.9552, 0.3147, 0.5483], ["O", 0.1216, 0.3977, 0.8763], ["O", 0.8698, 0.5512, 0.8774], ["Ga", 0.1225, 0.501, 0.7614], ["O", 0.7006, 0.7418, 0.482], ["O", 0.9544, 0.9558, 0.7052], ["Ga", 0.157, 0.0312, 0.5992], ["O", 0.3811, 0.3618, 0.976], ["O", 0.1806, 0.7401, 0.6641], ["O", 0.4796, 0.7498, 0.745], ["O", 0.6187, 0.0785, 0.8705], ["O", 0.4679, 0.7864, 0.9497], ["O", 0.2135, 0.7526, 0.493], ["O", 0.8896, 0.8807, 0.9754], ["Ga", 0.6567, 0.6028, 0.5063], ["O", 0.771, 0.8452, 0.8883], ["O", 0.4319, 0.6739, 0.6627], ["Y", 0.8356, 0.6419, 0.578], ["Ga", 0.7841, 0.6963, 0.859], ["Y", 0.8028, 0.107, 0.8326], ["Ga", 0.6877, 0.1493, 0.9191], ["Ga", 0.4925, 0.0545, 0.5315], ["O", 0.9712, 0.2412, 0.823], ["O", 0.1402, 0.8682, 0.8082], ["O", 0.3762, 0.3668, 0.4492], ["O", 0.911, 0.0385, 0.5365], ["O", 0.982, 0.3026, 0.9602], ["O", 0.6846, 0.6649, 0.8076], ["O", 0.4534, 0.0237, 0.7123], ["O", 0.525, 0.0586, 0.4753], ["Y", 0.3674, 0.8716, 0.6768], ["Ga", 0.6051, 0.7913, 0.78], ["O", 0.247, 0.3975, 0.7797], ["O", 0.298, 0.4203, 0.5331], ["O", 0.689, 0.0108, 0.9531], ["O", 0.8908, 0.0021, 0.7864], ["O", 0.773, 0.2459, 0.4959], ["Y", 0.8499, 0.6383, 0.7647], ["Ga", 0.79, 0.3649, 0.5453], ["O", 0.7377, 0.818, 0.7474], ["O", 0.6291, 0.0123, 0.5589], ["O", 0.0032, 0.2124, 0.7304], ["O", 0.5201, 0.8599, 0.8238], ["Ga", 0.0306, 0.5303, 0.8587], ["Ga", 0.9021, 0.291, 0.7716], ["Y", 0.082, 0.9967, 0.7608], ["O", 0.1387, 0.1341, 0.8825], ["O", 0.8716, 0.0826, 0.9017], ["Ga", 0.5835, 0.0382, 0.6763], ["O", 0.2663, 0.5508, 0.9484], ["O", 0.1306, 0.6611, 0.8703], ["O", 0.7882, 0.513, 0.5192], ["O", 0.2354, 0.6318, 0.7601], ["Ga", 0.8931, 0.9247, 0.9155], ["O", 0.8513, 0.4501, 0.6022], ["O", 0.4672, 0.4878, 0.7313], ["Ga", 0.3647, 0.5176, 0.7735], ["Y", 0.1864, 0.2509, 0.8265], ["Y", 0.0008, 0.8702, 0.5207], ["O", 0.1862, 0.2311, 0.4828], ["Ga", 0.2898, 0.8176, 0.543], ["O", 0.5517, 0.9005, 0.6463], ["Ga", 0.813, 0.9575, 0.7377], ["Y", 0.8481, 0.4823, 0.6734], ["O", 0.0456, 0.8874, 0.8944], ["O", 0.998, 0.2994, 0.65], ["Ga", 0.1931, 0.9868, 0.8948], ["O", 0.2897, 0.0155, 0.6336], ["O", 0.8772, 0.6617, 0.644], ["O", 0.5007, 0.2546, 0.7725], ["O", 0.2991, 0.6705, 0.5713]]}, "definitions": "The barrier for holes is the channel's valence edge less the insulator's, and that for electrons is the insulator's conduction edge less the channel's. By our own rule, the glass's valence edge passes over one filled level for every 20 anions, which in oxides usually puts it 0.2 to 0.7 eV under the highest, and with nitrogen can put it further. Its conduction edge passes over up to as many empty levels that are spread over fewer than ten atoms.", "run_times": ["r²SCAN and HSE06 on the channel's crystal in our DFT code (8 atoms): 40 s on 16 vCPUs (AMD EPYC).", "melt, quench and vibrations of the glass with PET-MAD, 6 runs (110 atoms): 2,255 to 2,352 s each on 4 vCPUs (AMD EPYC).", "r²SCAN relaxation of the glass in our DFT code, 6 runs (110 atoms): 158 to 882 s each on 16 vCPUs (AMD EPYC, Intel Xeon).", "levels of the glass in our DFT code, once with HSE06 and twice with dielectric-dependent PBE0, 6 runs (110 atoms): 280 to 1,529 s each on 16 vCPUs (AMD EPYC, Intel Xeon).", "melt and quench of the insulator on the channel with PET-MAD, 10 runs (229 atoms): 613 to 1,664 s each on 16 vCPUs (AMD EPYC, Intel Xeon).", "r²SCAN relaxation of the stack in our DFT code, 10 runs (229 atoms): 154 to 571 s each on 16 vCPUs (AMD EPYC, Intel Xeon)."]}